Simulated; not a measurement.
{"formula": "BaPd4P2", "space_group": "P4_2/mnm", "property": "orbital make-up of the electronic states", "method": {"name": "r²SCAN, with Löwdin's projections of the states", "program": "our DFT code", "known_error": "In our tests on 61 crystals, our DFT code and VASP agreed within 0.05 eV on a centre and 1 point on a share nine times in ten, but another choice of orbitals often changes a share by 10 to 60% of itself, and typically moves a centre by 0.1 eV, or by 0.3 for an early metal's d and 0.7 for a metal's p."}, "notes": ["Our DFT code projects the states on free atoms' orbitals, made orthogonal by Löwdin's method, and our own script averages over energy, so counts and shares are approximate.", "A shell's centre is the mean energy of the middle 80% of its filled states, over all its element's atoms, and its marks are the means around their 10% and 90% points. Its count includes its share of the bonds, so a formally empty shell has one too.", "Energies are from the Fermi level, and states are counted down to −12 eV, or −17 for Ba 5p and P 3p. A shell may have gaps between its marks, so its centre is a mean and needn't be a level. Weight in a distant band can pull a mark far out, and the centre too.", "Densities of states are of both spins, and are converged to about 5%, except beside narrow peaks and in dips. Those at the Fermi level are averaged over about 0.1 eV, so beside a steep edge they take in its tail.", "The rest of the states lies in shells that aren't named, such as most elements' outer s, or in no orbital, as between the atoms. Most metals' empty p shells aren't projected on, so their neighbours' counts and shares take in part of that weight.", "The empty d shell of Ba is projected on for the shares, and not for the counts.", "The d shell of Ba is wide enough to take in part of the neighbours' states, so its weight at the Fermi level can be too high.", "These states are calculated without spin–orbit coupling, which would split Ba 5p."], "caution": "The crystal's structure or ground state is in some doubt; see the notes after the results.", "values": {"filled_shells": {"Ba 5p": {"electrons_per_atom": 6.0, "centre_eV": -13.05, "lower_mark_eV": -13.8, "upper_mark_eV": -10.4}, "Pd 4d": {"electrons_per_atom": 9.3, "centre_eV": -3.13, "lower_mark_eV": -5.2, "upper_mark_eV": -1.4}, "P 3p": {"electrons_per_atom": 3.8, "centre_eV": -3.86, "lower_mark_eV": -6.1, "upper_mark_eV": -0.6}}, "states_at_the_fermi_level_per_eV_per_atom": 0.48, "mean_states_per_eV_per_atom_in_ranges_from_the_fermi_level": {"−1.5 to 0 eV": 0.58, "−0.3 to 0 eV": 0.48, "0 to 0.3 eV": 0.44, "0 to 1.5 eV": 0.34}, "shares_at_the_fermi_level_percent": {"Pd 4d": 48, "P 3p": 32, "Ba 5d": 9, "the rest": 10}, "states_at_the_fermi_level_per_eV_per_atom_of_its_element": {"Ba 5d": 0.32, "Pd 4d": 0.41, "P 3p": 0.54}}, "structure": {"cell": {"a": 8.271, "c": 3.63}, "sites": [["Ba", "2a", 0, 0, 0], ["Pd", "8i", 0.158, 0.598, 0], ["P", "4f", 0.2761, 0.2761, 0]], "relaxed_in": "r²SCAN", "starting_structure": "a guess, made by putting other elements into a known structure and scaling its cell"}, "ground_state": {"method": "r²SCAN", "program": "our DFT code", "energy_above_hull_meV_per_atom": 70, "magnetic_order": "none"}, "notes_on_the_results": {"notes": ["Within 1.5 eV of the Fermi level the density of states, per eV and atom and averaged over about 0.1 eV, is highest (0.82) at −0.65 eV. Within 1.5 eV of the Fermi level it is lowest (0.17) at +1.35 eV.", "The remaining notes are on the crystal's structure and ground state.", "Another structure of this formula, one from Alexandria in space group Cmmm, lies 36 meV per atom below the crystal."]}, "run_times": {"this_property": ["Our DFT code, r²SCAN single point with density of states, 2 runs (14 atoms, 250 k-points, 1,152-point k-mesh for the density of states): 35 to 42 s each on 16 vCPUs (Intel Xeon).", "Of these, the runs added for the analysis of the shells (methods run: r²SCAN) used 9.3 vCPU-minutes.", "Of these, the runs added for the analysis of the Fermi level (methods run: r²SCAN) used 11 vCPU-minutes.", "A calculation may also rest on runs that weren't added for it."]}}